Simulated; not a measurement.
{"formula": "Ni2Si", "space_group": "Pnma", "property": "a structure, formation energy and energy above competing phases from up to four learned potentials", "method": {"name": "a look by learned potentials, starting from the crystal as relaxed in r²SCAN", "program": "UPET 0.3.1; MACE 0.3.16; ASE 3.30", "run_in": "the learned potential PET-OMATPES", "as_run": ["Learned potentials relaxed the crystal again, with its symmetry kept, so the structure and all values here come from their relaxations and not from DFT's. They give no moments and no gap. This is PET-OMATPES's structure."], "in_general": "Up to four learned potentials, and not DFT, relax the crystal, its elements and its likeliest competing phases: PET-MAD 1.6 and PET-OMATPES, which learned r²SCAN, and PET-OMat and MACE-MPA-0, which learned PBE. The first that suits it gives the values. None has dispersion or tells magnetic orders apart. For nine in ten dense, nonmagnetic crystals, volume was within 1% of r²SCAN's, and energy above competing phases within 25 meV per atom. ASE relaxes each structure, and our own scripts compare their energies. A gas is taken as a solid, with a fixed correction to r²SCAN's gas in the potentials that learned that functional."}, "notes": ["potential | learned from | space group | volume (Å³ per atom) | formation energy (eV per atom) | height above the lowest mixture (meV per atom) | height above the formula's lowest other listed structure (meV per atom)", "Fixed settings of the potentials' relaxations of a crystal and its competing phases, unless a run says otherwise: BFGS moves the atoms and the cell together, in steps of up to 0.15 Å, until the forces are under 0.003 eV/Å or ten energies in a row lie within 0.04 meV per atom. It stops after 300 steps, or fewer in a cell of over 20 atoms, and has then settled only if its energy moved by under 2 meV per atom in the last fifth of those steps."], "structure": {"cell": {"a": 4.935, "b": 3.698, "c": 7.006}, "sites": [["Ni", "4c", 0.042, 0.25, 0.2058], ["Ni", "4c", 0.1707, 0.25, 0.56], ["Si", "4c", 0.2102, 0.25, 0.8857]], "relaxed_in": "r²SCAN", "starting_structure": "a measured one from the Crystallography Open Database"}, "values": {"volume_in_a_learned_potential_at_its_own_relaxed_structure_in_Å³_per_atom": 10.65, "formation_energy_in_a_learned_potential_at_its_own_relaxed_structures_in_eV_per_atom": -0.515, "energy_above_competing_phases_in_a_learned_potential_at_its_own_relaxed_structures_in_meV_per_atom": -42}, "notes_on_the_results": {"notes": ["Learned potentials relaxed the crystal again, with its symmetry kept, so the structure and all values here come from their relaxations and not from DFT's. They give no moments and no gap. This is PET-OMATPES's structure.", "Relaxed Ni₂Si: space group Pnma, 12 atoms in the primitive cell, 10.65 Å³ per atom, 7.56 g/cm³", "{\"group\": \"Pnma\", \"cell\": {\"a\": 4.934, \"b\": 3.683, \"c\": 7.034}, \"sites\": [[\"Ni\", \"4c\", 0.044, 0.25, 0.2053], [\"Ni\", \"4c\", 0.1705, 0.25, 0.5592], [\"Si\", \"4c\", 0.2107, 0.25, 0.8843]]}", "Neighbours: Ni1 has 5 Si (2 at 2.32, 1 at 2.40 and 2 at 2.54 Å) and 8 Ni at 2.54 to 2.69 Å. Ni2 has 5 Si (3 at 2.29, 1 at 2.30 and 1 at 2.70 Å) and 8 Ni at 2.54 to 2.69 Å. Si has 10 Ni at 2.29 to 2.70 Å. The shortest Si–Si distance is 3.11 Å.", "PET-OMATPES | r²SCAN | Pnma | 10.65 | −0.515 | −42 | 4", "PET-OMat | PBE | Pnma | 10.95 | −0.549 | −51 | −5", "MACE-MPA-0 | PBE | Pnma | 10.95 | −0.555 | −47 | −4", "Each potential's energies are on its own scale. It relaxed the elements too, and the listed phases that were likeliest to compete: 10 compounds of other formulas and one other structure of this formula. In PET-OMATPES the energy above these competing phases is −42 meV per atom, which is the height above the mixture. The crystal lies within 5 meV per atom of the lowest other listed structure in that potential, which counts as a tie.", "PET-MAD is left out, since it learned from calculations without spin. Given the above, the following numbers count as no result, and can be far off. PET-MAD gave a volume of 10.60 Å³ per atom, a formation energy of −0.603 eV per atom, a height of −42 meV per atom above the lowest mixture and a height of −6 meV per atom above the formula's lowest other listed structure.", "In PET-OMATPES and MACE-MPA-0, the lowest mixture is 58% Ni₅Si₂ (structure by analogy, space group P6_3cm) and 42% Ni₃Si₂ (from the Materials Project, space group Cmcm), by atoms. In PET-OMat, it is 53% Ni₅Si₃ (structure by analogy, space group C2/c) and 47% Ni₅Si₂ (structure by analogy, space group P6_3cm), by atoms. In PET-MAD, it is 55% Ni₃₁Si₁₂ (from the Materials Project, space group P321) and 45% Ni₃Si₂ (from the Materials Project, space group Cmcm), by atoms. In each potential, the formula's lowest other listed structure is Ni₂Si (structure by analogy, space group P-62m).", "Relaxing the crystal took 14 steps in PET-OMATPES (from PET-OMat's result), 14 steps in PET-OMat and 14 steps in MACE-MPA-0."]}, "run_times": {"this_calculation": ["The learned potentials MACE-MPA-0, PET-MAD, PET-OMat and PET-OMATPES, relaxation in each, 16 runs: from 22 s (2 atoms) to 64 s (31 atoms) on 4 vCPUs (AMD EPYC), summing to 10 min."]}}